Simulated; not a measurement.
{"formula": "SrZn(SO4)2", "space_group": "R-3", "property": "infrared spectrum", "method": {"name": "r²SCAN, from the harmonic vibrations at Γ and the Born charges", "program": "dft", "known_error": "In our tests of r²SCAN on 200 measured infrared and Raman lines of 41 crystals, half of the frequencies were within 1.6% and nine in ten within 7%, soft ones worst, but no intensity was compared with a measurement."}, "notes": ["By symmetry, the optical modes are 5Ag + 5Eg, seen in Raman spectra alone; and 6Au + 6Eu, seen in infrared spectra alone.", "Only a few kinds of bond are examined in naming a mode's motion, so it may also stretch others.", "The lines are at their harmonic, transverse frequencies. Stability away from Γ wasn't calculated. Intensities are areas, averaged over directions and for a mole of the formula as it's written. A relative one has the largest as 100, and is null where symmetry forbids the line. Brackets give the direction of the field that is absorbed. Only the main shares of the kinetic energy are given.", "The remaining notes are on the crystal's structure and ground state.", "The gap in r²SCAN is typically 20 to 30% too narrow, by our tests."], "values": {"infrared_active_lines": 12, "strongest_line_cm-1": 1104, "its_intensity_km_per_mol": 3529, "total_intensity_km_per_mol": 6893, "highest_polar_longitudinal_frequency_cm-1": 1207, "lines": [{"frequency_cm-1": 100, "symmetry": "Eu (⊥ c)", "relative_intensity": 2, "raman_active": false, "kinetic_energy": "Sr 54%, O 24%, Zn 20%"}, {"frequency_cm-1": 115, "symmetry": "Au (∥ c)", "relative_intensity": 5, "raman_active": false, "kinetic_energy": "Sr 68%, O 22%"}, {"frequency_cm-1": 127, "symmetry": "Eu (⊥ c)", "relative_intensity": 5, "raman_active": false, "kinetic_energy": "O 72%, Sr 19%", "motion": "turns SO₄ groups"}, {"frequency_cm-1": 140, "symmetry": "Eg", "relative_intensity": null, "raman_active": true, "kinetic_energy": "O 75%, S 25%", "motion": "shifts SO₄ groups"}, {"frequency_cm-1": 184, "symmetry": "Eu (⊥ c)", "relative_intensity": 16, "raman_active": false, "kinetic_energy": "Zn 56%, O 37%"}, {"frequency_cm-1": 184, "symmetry": "Au (∥ c)", "relative_intensity": 2, "raman_active": false, "kinetic_energy": "Zn 59%, O 34%"}, {"frequency_cm-1": 205, "symmetry": "Ag", "relative_intensity": null, "raman_active": true, "kinetic_energy": "O 66%, S 34%", "motion": "shifts SO₄ groups"}, {"frequency_cm-1": 207, "symmetry": "Eg", "relative_intensity": null, "raman_active": true, "kinetic_energy": "O 93%", "motion": "turns SO₄ groups"}, {"frequency_cm-1": 290, "symmetry": "Au (∥ c)", "relative_intensity": 2, "raman_active": false, "kinetic_energy": "O 75%, Zn 22%", "motion": "turns SO₄ groups"}, {"frequency_cm-1": 299, "symmetry": "Ag", "relative_intensity": null, "raman_active": true, "kinetic_energy": "O 95%", "motion": "turns SO₄ groups"}, {"frequency_cm-1": 449, "symmetry": "Eu (⊥ c)", "relative_intensity": 0, "raman_active": false, "kinetic_energy": "O 99%", "motion": "bends SO₄ groups"}, {"frequency_cm-1": 469, "symmetry": "Eg", "relative_intensity": null, "raman_active": true, "kinetic_energy": "O 99%", "motion": "bends SO₄ groups"}, {"frequency_cm-1": 588, "symmetry": "Au (∥ c)", "relative_intensity": 7, "raman_active": false, "kinetic_energy": "O 75%, S 25%", "motion": "bends SO₄ groups"}, {"frequency_cm-1": 604, "symmetry": "Ag", "relative_intensity": null, "raman_active": true, "kinetic_energy": "O 84%, S 16%", "motion": "bends SO₄ groups"}, {"frequency_cm-1": 629, "symmetry": "Eu (⊥ c)", "relative_intensity": 13, "raman_active": false, "kinetic_energy": "O 74%, S 26%", "motion": "bends SO₄ groups"}, {"frequency_cm-1": 630, "symmetry": "Eg", "relative_intensity": null, "raman_active": true, "kinetic_energy": "O 77%, S 23%", "motion": "bends SO₄ groups"}, {"frequency_cm-1": 993, "symmetry": "Au (∥ c)", "relative_intensity": 0, "raman_active": false, "kinetic_energy": "O 100%", "motion": "stretches S–O symmetrically"}, {"frequency_cm-1": 997, "symmetry": "Ag", "relative_intensity": null, "raman_active": true, "kinetic_energy": "O 100%", "motion": "stretches S–O symmetrically"}, {"frequency_cm-1": 1092, "symmetry": "Au (∥ c)", "relative_intensity": 44, "raman_active": false, "kinetic_energy": "O 57%, S 43%", "motion": "stretches S–O antisymmetrically"}, {"frequency_cm-1": 1094, "symmetry": "Eg", "relative_intensity": null, "raman_active": true, "kinetic_energy": "O 56%, S 44%", "motion": "stretches S–O antisymmetrically"}, {"frequency_cm-1": 1104, "symmetry": "Eu (⊥ c)", "relative_intensity": 100, "raman_active": false, "kinetic_energy": "O 57%, S 43%", "motion": "stretches S–O antisymmetrically"}, {"frequency_cm-1": 1171, "symmetry": "Ag", "relative_intensity": null, "raman_active": true, "kinetic_energy": "O 55%, S 45%", "motion": "stretches S–O antisymmetrically"}]}, "structure": {"cell": {"a": 4.786, "c": 21.275}, "sites": [["Sr", "3a", 0, 0, 0], ["Zn", "3b", 0, 0, 0.5], ["S", "6c", 0, 0, 0.2468], ["O", "6c", 0, 0, 0.3166], ["O", "18f", 0.0056, 0.2974, 0.2258]], "relaxed_in": "r²SCAN", "starting_structure": "a calculated one from the Alexandria database"}, "ground_state": {"method": "r²SCAN", "program": "dft", "energy_above_hull_meV_per_atom": 24, "magnetic_order": "none"}, "notes_on_the_results": {"notes": ["The Born charges, as means over directions and each element's atoms, are 2.56 for Sr, 2.60 for Zn, 3.58 for S and −1.54 for O. A line's dipole needn't follow from the mean Born charges, since their principal values run from −2.46 to −0.93 for O."]}, "run_times": {"this_property": ["r²SCAN DFPT Γ-point phonons, permittivity and Born charges with their ground state (12 atoms, 81 k-points, further k-points of its own for the field's response): 23 s on 16 vCPUs (Intel Xeon)."]}}